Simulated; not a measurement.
{"formula": "Cs3BiSb2O6", "space_group": "P-3m1", "property": "effective masses", "method": {"name": "r²SCAN without spin–orbit coupling or phonons, as the bare bands' conductivity masses, averaged over each edge's carriers at 300 K", "program": "The DFT code and BoltzTraP2 26.3.1", "known_error": "Without spin–orbit coupling, masses in compounds of Tl, Pb, Bi, Po or At can be far off, and in our tests on two lead chalcogenides were about four times the measured ones or more."}, "notes": ["A carrier's mass is the harmonic mean over directions.", "The distance to the next band is the least at one k-point, among the states within 0.1 eV of the edge.", "Spin–orbit coupling on its heavy atoms can change the masses markedly.", "The remaining notes are on the crystal's structure and ground state.", "The gap in r²SCAN is typically 20 to 30% too narrow, by our tests.", "With spin–orbit coupling a gap in r²SCAN is usually too narrow, so it needn't be nearer the real one than the gap without."], "structure": {"cell": {"a": 6.339, "c": 7.925}, "sites": [["Cs", "1a", 0, 0, 0], ["Cs", "2d", "1/3", "2/3", 0.3316], ["Bi", "1b", 0, 0, 0.5], ["Sb", "2d", "1/3", "2/3", 0.7874], ["O", "6i", 0.1752, 0.8248, 0.6763]], "relaxed_in": "r²SCAN", "starting_structure": "a guess, made by putting other elements into another crystal's structure, and relaxing or resizing it with learned potentials"}, "values": {"electron_mass_mₑ": 0.42, "electron_masses_by_direction_mₑ": {"in the ab plane": 0.37, "along c": 0.58}, "electron_density_of_states_mass_mₑ": 0.7, "effective_density_of_conduction_states_at_300_K_per_cm3": 1.5e+19, "conduction_bottom_at": "A", "distance_to_the_next_conduction_band_eV": 0.0, "hole_mass_mₑ": 0.4, "hole_masses_by_direction_mₑ": {"in the ab plane": 0.39, "along c": 0.44}, "hole_density_of_states_mass_mₑ": 0.38, "effective_density_of_valence_states_at_300_K_per_cm3": 5.9e+18, "valence_top_at": "A", "distance_to_the_next_valence_band_eV": 1.16}, "ground_state": {"method": "r²SCAN", "program": "dft", "energy_above_hull_meV_per_atom": 11, "magnetic_order": "none"}, "notes_on_the_results": {"notes": ["Two bands meet at the conduction bottom, to within 5 meV."]}, "run_times": {"this_property": ["r²SCAN single point with band energies, 2 runs (12 atoms, 36 k-points): 12 s (bands at 31 k-points) and 13 s (bands at 37 k-points) on 4 vCPUs (Intel Xeon).", "r²SCAN single point with band energies, 4 runs (12 atoms, 36 k-points): from 6 s (bands at 79 k-points) to 21 s (bands at 320 k-points) on 16 vCPUs (Intel Xeon), summing to 55 s.", "BoltzTraP2, band interpolation and Boltzmann transport (12 atoms, 4 bands, 206 irreducible k-points): 8 s on 4 vCPUs (AMD EPYC).", "Together these used 17 vCPU-minutes."]}}